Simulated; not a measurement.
{"material": "amorphous Hf₆₇Sc₂₈Al₅ oxynitride with 50% N", "nominal_atomic_percent": {"Al": 2.03, "Hf": 27.15, "N": 29.74, "O": 29.74, "Sc": 11.35}, "how_its_cells_were_made": "The learned potential PET-MAD-S 1.6 cooled 6 melts of about 98 atoms (starting temperature 4300 to 4400 K) at 95 to 290 K/ps, with its pressure corrected to DFT's, to 45% of their starting temperature, and then to 300 K in a few ps. VASP, in r²SCAN+rVV10 without spin, then relaxed each glass's atoms and volume at 0 K. Springs kept the hot anions from pairing. So fast a quench leaves more disorder than a real glass has, and the composition may really crystallise or unmix.", "cell": "Number 1 of 6. One cell's values scatter about the glass's.", "atoms_in_the_cell": {"Al": 2, "Hf": 27, "N": 30, "O": 30, "Sc": 12}, "structure": {"method": "A learned potential's quench, last relaxed in r²SCAN+rVV10 by our DFT code.", "cubic_cell_side_angstrom": 10.794, "positions_angstrom": {"Al": [[5.51, 9.09, 8.45], [1.92, 10.03, 9.77]], "Hf": [[0.58, 5.15, 2.94], [3.55, 3.43, 3.25], [8.05, 3.37, 7.69], [6.36, 3.4, 0.27], [1.16, 4.29, 10.68], [0.41, 9.09, 7.04], [0.86, 7.44, 0.28], [6.77, 2.77, 3.55], [5.96, 5.82, 2.76], [2.02, 1.47, 1.07], [1.49, 1.76, 7.94], [4.97, 1.44, 6.45], [4.37, 8.42, 0.32], [9.59, 2.49, 2.38], [0.08, 8.04, 4.08], [7.52, 10.58, 0.32], [8.94, 5.17, 10.74], [7.53, 10.53, 3.58], [8.46, 5.99, 5.04], [7.64, 10.68, 7.28], [5.88, 8.21, 5.43], [8.76, 8.39, 9.33], [2.43, 5.59, 5.63], [9.69, 1.67, 9.84], [4.75, 1.02, 9.57], [10.77, 3.56, 5.82], [10.4, 10.03, 1.67]], "N": [[9.68, 6.5, 3.33], [5.28, 3.96, 2.04], [9.38, 9.56, 3.49], [8.3, 6.4, 9.15], [1.87, 3.88, 4.37], [1.86, 7.57, 6.86], [9.19, 8.68, 0.52], [8.5, 1.55, 4.01], [9.15, 4.71, 6.58], [7.06, 4.66, 4.29], [2.51, 8.3, 10.1], [5.53, 0.1, 7.89], [6.65, 10.06, 5.33], [1.59, 6.66, 4.11], [2.51, 3.43, 1.4], [10.77, 5.8, 9.93], [6.14, 4.06, 7.64], [0.92, 8.53, 2.11], [4.58, 6.83, 1.55], [1.54, 10.55, 8.06], [8.33, 3.36, 9.83], [1.82, 6.0, 1.3], [9.07, 0.93, 0.99], [10.37, 4.06, 1.24], [4.2, 8.49, 4.31], [8.52, 10.71, 9.23], [1.0, 2.31, 9.93], [1.12, 4.7, 6.99], [3.59, 2.13, 7.8], [1.07, 9.85, 5.06]], "O": [[4.24, 5.37, 4.21], [7.17, 8.69, 7.94], [9.92, 7.46, 6.03], [4.48, 2.89, 10.26], [7.02, 7.35, 3.86], [10.0, 2.26, 7.81], [10.05, 3.85, 3.94], [6.71, 6.49, 6.31], [3.17, 0.34, 10.52], [9.48, 10.22, 6.55], [5.98, 0.94, 2.92], [3.21, 1.32, 2.86], [10.6, 8.2, 8.76], [0.53, 1.1, 2.67], [5.03, 2.81, 4.83], [3.64, 9.46, 1.84], [3.99, 5.56, 7.04], [7.76, 3.17, 1.83], [0.74, 10.68, 0.11], [0.76, 1.65, 5.88], [4.54, 8.48, 7.05], [7.23, 1.77, 6.71], [2.89, 5.21, 9.58], [7.55, 5.99, 1.37], [5.05, 7.51, 9.28], [6.38, 1.39, 10.73], [3.68, 0.31, 5.3], [5.63, 9.79, 10.2], [5.66, 5.04, 10.1], [6.91, 9.41, 1.94]], "Sc": [[6.45, 6.15, 8.47], [3.02, 9.1, 5.84], [10.07, 0.27, 4.9], [10.47, 6.08, 7.74], [4.25, 4.02, 8.54], [4.49, 10.41, 3.32], [1.94, 0.92, 4.44], [3.16, 7.01, 8.36], [8.31, 7.73, 2.23], [5.58, 4.79, 5.77], [3.85, 5.09, 0.61], [2.89, 7.56, 2.76]]}}, "density": {"method": "The volume that VASP's r²SCAN+rVV10 gave after the learned potential's quench.", "known_error": "It was 4% from the measured density (root mean square) in 45 oxide glasses and dense films.", "g_per_cm3": 8.34}, "thermal_conductivity": {"method": "Calculated by the harmonic theory of Allen and Feldman, in r²SCAN+rVV10 without spin, by our plane-wave PAW DFT code. That relaxed the cell's atoms again at its volume, to 0.003 eV/Å, and found its force constants by perturbation theory, at 500 eV and Γ. They were interpolated to 4×4×4 wavevectors, with the long-ranged forces of the Born charges. A mode's diffusivity sums its couplings to the others by the heat flux, and we gave that sum's delta function a Gaussian's standard deviation of 1.2 meV, which is four spacings of the lower half of the modes. The modes have Bose–Einstein statistics, and the structure is frozen at every temperature. Anharmonicity, the long free paths of sound waves, any electrons' heat and a film's interfaces are left out.", "known_error": "It usually reads low, and it failed its check on films. For about 55 bulk oxide glasses at room temperature, it gave a median 0.8 of the measured value, and 0.65 to 1.1 for eight in ten. About a quarter of those were measured as diffusivities, which we multiplied by our own heat capacities. For 19 oxide and nitride films the median was 0.8 too, but that range was 0.5 to 1.6, and it predicted the changes between one laboratory's films no better than assuming none. In–Zn and In–Ga–Zn oxides read 0.45 to 0.75, and no oxide of Hf or Zr could be checked. Other temperatures are nearly unchecked, and the cold values can be much lower still, as Si₃N₄'s was at 100 K.", "at_300_k_w_per_m_k": 0.813, "along_x_y_and_z_at_300_k_w_per_m_k": [0.841, 0.804, 0.795], "by_temperature_w_per_m_k": {"100 K": 0.385, "150 K": 0.539, "200 K": 0.66, "250 K": 0.749, "300 K": 0.813, "400 K": 0.894, "500 K": 0.939, "600 K": 0.966}}, "dielectric_response": {"method": "Perturbation theory in r²SCAN+rVV10 by our DFT code, on a shifted 2×2×2 mesh, with the ions' part from the harmonic modes at Γ. One soft mode can dominate that part in a cell.", "known_error": "These weren't themselves checked against measurements. In 356 oxide cells both constants were a median 2% above those of a method in VASP, whose static constant erred by about 25% against measured oxides. That one was 1.6 to 1.8 times too high for five of nine films with much La or Zr, and only 0.4 to 0.6 of the four highest measured constants, those of Nb₂O₅, SrTa₂O₆, LaLuO₃ and a bismuth borate.", "electronic_dielectric_constant": 6.08, "static_dielectric_constant": 28.8, "mean_born_charges_e": {"Al": 2.97, "Hf": 4.88, "N": -3.36, "O": -2.73, "Sc": 3.75}}, "notes_on_the_results": {"remarks": ["3 of the 6 melts showed Bragg peaks at first, and ended amorphous only when cooled again, faster."]}, "run_times": ["r²SCAN+rVV10 relaxation, perturbation theory with a field and Allen–Feldman sums in our DFT code (101 atoms): 785 s on 16 vCPUs (AMD EPYC)."]}